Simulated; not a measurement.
{"formula": "Rb2YNp3O12", "space_group": "P-1", "property": "electric field gradients and quadrupole couplings", "method": {"name": "r²SCAN+U (U = 1 eV on Np)", "program": "dft", "known_error": "In our tests on 74 crystals, none a known magnet or with a U, 83 quadrupole couplings lay typically 10% from the measured ones, but small ones can be far off, and in four salts with nearly degenerate d orbitals Fe's Mössbauer splittings were mostly 1.6 to 3 times too large."}, "notes": ["The gradients are for atoms at rest. Vzz is the tensor's principal value of largest size. A coupling is the size of eQVzz/h, for the isotope's tabulated quadrupole moment Q (Stone, IAEA, INDC(NDS)-0833, 2021). A site's number counts its element's sites in the structure's order.", "Spin–orbit coupling is left out, which can move the gradients at and beside Np. In our tests it moved some heavy elements' by next to nothing, and Bi's in Bi₂Se₃ by over half.", "The gradients are those of the magnetic state, whose order, uneven filling of the orbitals or slight distortion can give a site a gradient or an asymmetry that the structure's symmetry forbids. Where it makes a site's atoms differ, the largest is given. An NQR line leaves out the hyperfine field of that order, which would split it.", "The remaining notes are on the crystal's structure and ground state.", "The ground state's moments on neptunium are the spins alone, without the orbital moments that spin–orbit coupling brings. The real moments on neptunium, and their order, may be quite different, or they may vanish.", "With spin–orbit coupling a gap in r²SCAN+U is usually too narrow, so it needn't be nearer the real one than the gap without.", "r²SCAN+U can choose the wrong magnetic order, or give one to a crystal that really has none.", "With a U, an order of the f orbitals can distort a crystal far more than it really does."], "caution": "Some of these results are doubtful; see the notes after them.", "values": {"sites": {"Rb": {"Vzz_1e21_V_per_m2": 0.38, "asymmetry": 0.65, "Vzz_axis": "at 77° to its shortest bond (to O)", "isotope": "87Rb", "quadrupole_coupling_size_MHz": 1.24, "highest_NQR_line_MHz": 0.661}, "Y": {"Vzz_1e21_V_per_m2": -4.31, "asymmetry": 0.56}, "Np1": {"Vzz_1e21_V_per_m2": null}, "Np2": {"Vzz_1e21_V_per_m2": null}, "Np3": {"Vzz_1e21_V_per_m2": null}, "O1": {"Vzz_1e21_V_per_m2": 4.57, "asymmetry": 0.64, "isotope": "17O", "quadrupole_coupling_size_MHz": 2.83, "highest_NQR_line_MHz": 0.794}, "O2": {"Vzz_1e21_V_per_m2": 3.65, "asymmetry": 0.63, "isotope": "17O", "quadrupole_coupling_size_MHz": 2.26, "highest_NQR_line_MHz": 0.635}, "O3": {"Vzz_1e21_V_per_m2": 4.46, "asymmetry": 0.45, "isotope": "17O", "quadrupole_coupling_size_MHz": 2.76, "highest_NQR_line_MHz": 0.799}, "O4": {"Vzz_1e21_V_per_m2": -4.01, "asymmetry": 0.9, "isotope": "17O", "quadrupole_coupling_size_MHz": 2.48, "highest_NQR_line_MHz": 0.668}, "O5": {"Vzz_1e21_V_per_m2": 3.78, "asymmetry": 0.76, "isotope": "17O", "quadrupole_coupling_size_MHz": 2.34, "highest_NQR_line_MHz": 0.644}, "O6": {"Vzz_1e21_V_per_m2": 3.6, "asymmetry": 0.36, "isotope": "17O", "quadrupole_coupling_size_MHz": 2.23, "highest_NQR_line_MHz": 0.652}}}, "structure": {"cell": {"a": 7.692, "b": 7.767, "c": 7.786, "alpha": 61.62, "beta": 62.35, "gamma": 61.89}, "sites": [["Rb", "2i", 0.4746, 0.344, 0.336], ["Y", "1a", 0, 0, 0], ["Np", "1b", 0, 0, 0.5], ["Np", "1c", 0, 0.5, 0], ["Np", "1d", 0.5, 0, 0], ["O", "2i", 0.07, 0.7073, 0.6654], ["O", "2i", 0.0797, 0.6635, 0.0565], ["O", "2i", 0.0837, 0.0507, 0.6642], ["O", "2i", 0.3011, 0.3253, 0.9243], ["O", "2i", 0.3169, 0.9341, 0.3035], ["O", "2i", 0.3392, 0.9253, 0.9321]], "relaxed_in": "r²SCAN+U (U = 1 eV on Np)", "starting_structure": "a calculated one from the Alexandria database"}, "ground_state": {"method": "r²SCAN+U", "program": "dft", "energy_above_hull_meV_per_atom": 62, "magnetic_order": "ferrimagnetic"}, "notes_on_the_results": {"notes": ["In 10²¹ V/m², Vzz comes out as −40.7 (asymmetry 0.56) at Np1, −28.2 (asymmetry 0.57) at Np2 and +27.3 (asymmetry 0.54) at Np3. That isn't given as a value, since the f shell may be partly filled, and this calculation can't be relied on for which of its orbitals are filled.", "Where the asymmetry is near 1, Vzz's sign and axis say little.", "The remaining notes are on the crystal's structure and ground state.", "The crystal's relaxation moved far from the starting structure.", "The crystal's relaxation began in space group R-3m with 18 atoms in the primitive cell, and didn't keep that symmetry.", "Its opposed Np moments are equal, as in an antiferromagnet, and it counts as ferrimagnetic only because no symmetry relates their sites.", "The electrons with a U may settle in several states, and this is the lowest that a search found in this cell."]}, "run_times": {"this_property": ["r²SCAN+U single point with electric field gradients (18 atoms, 144 k-points, spin-polarised): 63 s on 16 vCPUs (AMD EPYC)."]}}